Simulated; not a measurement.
{"material": "amorphous Si₉₀La₁₀ oxide", "nominal_atomic_percent": {"La": 3.39, "O": 66.1, "Si": 30.51}, "how_its_cells_were_made": "The learned potential PET-MAD-S 1.6 cooled 6 melts of about 100 atoms (starting temperature 4100 to 4500 K) at 91 to 99 K/ps, with its pressure corrected to DFT's, to 45% of their starting temperature, and then to 300 K in a few ps. VASP, in r²SCAN+rVV10 without spin, then relaxed each glass's atoms and volume at 0 K. Springs kept the hot anions from pairing. So fast a quench leaves more disorder than a real glass has, and the composition may really crystallise or unmix.", "cell": "Number 4 of 6. One cell's values scatter about the glass's.", "atoms_in_the_cell": {"La": 4, "O": 66, "Si": 30}, "structure": {"method": "A learned potential's quench, last relaxed in r²SCAN+rVV10 by our DFT code.", "cubic_cell_side_angstrom": 11.269, "positions_angstrom": {"La": [[3.72, 8.82, 4.46], [4.53, 9.55, 0.55], [0.19, 10.77, 5.97], [4.24, 10.71, 8.11]], "O": [[0.47, 10.85, 2.07], [1.84, 3.76, 0.38], [0.35, 5.07, 7.47], [2.88, 9.07, 6.85], [2.39, 3.47, 7.89], [4.31, 2.35, 9.25], [3.06, 4.75, 3.52], [3.99, 5.17, 1.1], [0.35, 9.44, 8.6], [1.25, 7.18, 6.06], [7.58, 3.15, 7.42], [8.29, 1.4, 5.74], [1.77, 7.29, 8.61], [7.45, 7.52, 10.01], [10.87, 5.09, 0.0], [5.67, 1.56, 6.41], [8.35, 7.31, 6.04], [10.51, 7.24, 7.75], [5.98, 6.81, 7.97], [0.61, 0.59, 8.72], [9.72, 9.58, 6.59], [8.14, 3.63, 9.88], [3.44, 4.85, 9.85], [4.26, 2.78, 2.18], [3.81, 3.12, 5.41], [10.86, 2.86, 1.41], [5.97, 2.92, 11.21], [8.27, 3.19, 1.15], [8.41, 7.16, 1.17], [5.27, 8.97, 9.35], [1.88, 10.33, 4.21], [6.79, 1.43, 9.23], [2.96, 0.35, 1.99], [6.76, 3.39, 4.91], [9.35, 1.57, 8.73], [2.7, 9.1, 2.11], [7.97, 5.58, 4.09], [11.17, 10.59, 10.88], [5.5, 9.53, 3.18], [7.55, 9.46, 5.1], [11.05, 7.54, 10.35], [3.65, 6.57, 6.75], [11.02, 7.19, 1.63], [4.35, 0.98, 4.11], [4.87, 4.44, 7.72], [2.13, 2.28, 3.58], [0.02, 2.82, 10.01], [7.2, 0.24, 3.75], [0.03, 2.51, 7.28], [3.14, 0.79, 6.56], [5.75, 5.75, 5.55], [9.99, 11.22, 4.39], [9.48, 0.72, 1.08], [5.2, 10.22, 5.59], [1.88, 6.38, 0.17], [6.92, 5.34, 0.2], [2.51, 10.36, 9.89], [5.67, 4.89, 3.06], [9.62, 9.43, 1.5], [10.34, 5.95, 5.28], [7.37, 9.02, 7.78], [9.06, 2.09, 3.3], [5.01, 0.33, 10.75], [5.8, 7.73, 0.77], [9.39, 7.73, 3.57], [1.31, 3.93, 5.44]], "Si": [[10.49, 10.71, 1.07], [2.43, 7.56, 7.15], [0.26, 6.55, 0.25], [9.4, 2.21, 1.75], [0.95, 10.55, 9.65], [3.76, 3.77, 8.69], [7.06, 2.37, 6.11], [1.07, 3.72, 7.02], [4.27, 4.39, 2.46], [5.51, 1.74, 10.21], [7.1, 6.96, 0.24], [8.29, 8.9, 6.42], [8.66, 0.82, 4.26], [1.92, 10.44, 2.58], [9.58, 7.89, 1.97], [4.21, 1.54, 5.65], [5.11, 5.88, 7.03], [8.98, 6.66, 4.72], [0.24, 7.85, 8.85], [6.52, 8.1, 8.81], [10.93, 1.89, 8.75], [6.34, 10.25, 4.38], [2.54, 3.56, 4.5], [6.55, 4.9, 4.42], [7.33, 3.82, 0.01], [7.99, 2.44, 8.81], [3.45, 1.58, 2.9], [0.24, 3.6, 0.14], [11.19, 6.35, 6.58], [2.79, 5.05, 0.04]]}}, "density": {"method": "The volume that VASP's r²SCAN+rVV10 gave after the learned potential's quench.", "known_error": "It was 4% from the measured density (root mean square) in 45 oxide glasses and dense films.", "g_per_cm3": 2.85}, "thermal_conductivity": {"method": "Calculated by the harmonic theory of Allen and Feldman, in r²SCAN+rVV10 without spin, by our plane-wave PAW DFT code. That relaxed the cell's atoms again at its volume, to 0.003 eV/Å, and found its force constants by perturbation theory, at 500 eV and Γ. They were interpolated to 4×4×4 wavevectors, with the long-ranged forces of the Born charges. A mode's diffusivity sums its couplings to the others by the heat flux, and we gave that sum's delta function a Gaussian's standard deviation of 1.4 meV, which is four spacings of the lower half of the modes. The modes have Bose–Einstein statistics, and the structure is frozen at every temperature. Anharmonicity, the long free paths of sound waves, any electrons' heat and a film's interfaces are left out.", "known_error": "It usually reads low, and it failed its check on films. For about 55 bulk oxide glasses at room temperature, it gave a median 0.8 of the measured value, and 0.65 to 1.1 for eight in ten. About a quarter of those were measured as diffusivities, which we multiplied by our own heat capacities. For 19 oxide and nitride films the median was 0.8 too, but that range was 0.5 to 1.6, and it predicted the changes between one laboratory's films no better than assuming none. In–Zn and In–Ga–Zn oxides read 0.45 to 0.75, and no oxide of Hf or Zr could be checked. Other temperatures are nearly unchecked, and the cold values can be much lower still, as Si₃N₄'s was at 100 K.", "at_300_k_w_per_m_k": 0.851, "along_x_y_and_z_at_300_k_w_per_m_k": [0.837, 0.872, 0.845], "by_temperature_w_per_m_k": {"100 K": 0.453, "150 K": 0.607, "200 K": 0.714, "250 K": 0.792, "300 K": 0.851, "400 K": 0.934, "500 K": 0.986, "600 K": 1.02}}, "dielectric_response": {"method": "Perturbation theory in r²SCAN+rVV10 by our DFT code, on a shifted 2×2×2 mesh, with the ions' part from the harmonic modes at Γ. One soft mode can dominate that part in a cell.", "known_error": "These weren't themselves checked against measurements. In 356 oxide cells both constants were a median 2% above those of a method in VASP, whose static constant erred by about 25% against measured oxides. That one was 1.6 to 1.8 times too high for five of nine films with much La or Zr, and only 0.4 to 0.6 of the four highest measured constants, those of Nb₂O₅, SrTa₂O₆, LaLuO₃ and a bismuth borate.", "electronic_dielectric_constant": 2.42, "static_dielectric_constant": 10.7, "mean_born_charges_e": {"La": 3.74, "O": -1.7, "Si": 3.23}}, "run_times": ["r²SCAN+rVV10 relaxation, perturbation theory with a field and Allen–Feldman sums in our DFT code (100 atoms): 498 s on 16 vCPUs (AMD EPYC)."]}